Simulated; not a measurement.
{"case": "F as an interstitial at the interface of Mo(110) on 4H-SiC(0001)", "method": "The results below are calculated by density functional theory, and not measured. Each follows the name of its functional. The learned potential PET-MAD relaxed 249 starting structures. From its lowest, the roomiest holes, forms found in other regions and displacements of the best, r²SCAN in our DFT code (PAW, 500 eV, Gaussian smearing of 0.1 eV) relaxed 38 to 0.02 eV/Å on a shifted 3×2 k-mesh, and gave the listed sites' values on 6×4. The slab has a dipole correction. Its two ends are held, at the distance that PET-MAD's relaxation or else the clean cell gave, unless r²SCAN's stress across it was over 0.3 GPa and so reset that. HSE06, also in our DFT code, ran on the whole cell at r²SCAN's structures. Its value is its difference from r²SCAN on 3×2, added to r²SCAN's. Taking that on 2×2 instead moves the energies and shifts that are given by up to 0.03 eV. For 4 of HSE06's sites our DFT code warned that a state with a gap or unpaired electrons might lie lower, which wasn't pursued. Band edges are the bulk crystal's in the same functional, placed in the cell by the potential at its atoms. For the lower density, only each region's lowest site, and any undistorted rival of a distorted one, were relaxed again by r²SCAN in a wider cell, with spin where they had it and values on 2×3. The meshes leave a change of under about 0.03 eV between the densities unresolved. A site has spin only where a moment is given. Nothing has spin–orbit coupling.", "check_against_measurements": "Too few measurements were found to check this method on compounds: r²SCAN missed 5 measured shifts of the barrier, all but one by hydrogen at an unknown density, by 0.06 eV (root mean square), against 0.14 eV for guessing no change. At contacts on Si and Ge the same method failed its checks of both segregation energies and shifts. No measurement tested a segregation or partition energy at a contact on a compound, which site is lowest, the barriers themselves, or any value in HSE06 or at the lower density.", "numerical_checks": "In 24 cases at contacts, r²SCAN single points in VASP came within 0.08 eV of our DFT code's for one segregation energy each and any shift, and a finer k-mesh moved those by up to 0.04 eV. A longer search found no lower site for that energy but for a form of Se in Si that only a dense sheet can take. A slab thinner by a fifth moved four dopants' energies at one contact by up to 0.07 eV from the semiconductor's interior and 0.13 eV from the metal's.", "limits": "This is one ordered interface at 0 K, with one dopant atom in each cell. It has no steps, dislocations, vacancies, clusters or second phases, which can dominate a real sample, and nothing tests whether so much of the dopant would dissolve.", "interface": "Calculated figures here are r²SCAN's, unless another method is named. Mo (bcc, space group Im-3m, with a = 3.15 Å before straining) is laid with its (110) face on 4H-SiC(0001), and its [−1 1 1] direction along the semiconductor's [0 1 −1 0]. The semiconductor has r²SCAN's own lattice, and the contact is strained to fit it, by −2.3% along that direction and −0.3% across it. That leaves it under a mean compression of 4.3 GPa, which a relaxed film lacks. That stress raises a dopant's energy inside the contact by about 0.13 eV for each 5 Å³ that it adds, and does the opposite for one that shrinks the crystal. This orientation was picked because it fits a small cell, and needn't be the one in which a real film grows. The 4H-SiC ends in a plane of 10 Si. The next plane has 12 Mo, and the one over it 12 Mo. The bonds from the semiconductor to the contact, up to 1.2 times the sum of the covalent radii, are 22 Si–Mo of 2.55 to 3.16 Å and 2 C–Mo of 2.66 Å. The slab has 23 Å of the semiconductor under 14 Å of the contact. The contact's far face is held on the strained crystal's sites, and is bare. Hydrogen closes every bond of the semiconductor's far face. A thick or doped crystal would screen the semiconductor's polarisation, but this slab doesn't, so an electron's energy falls by 0.025 eV for each Å of depth. The learned potential PET-MAD searched over where the contact begins and how the two lie, with single atoms of Mo added or removed, and r²SCAN relaxed 4 of its lowest structures. The lowest of those was taken. Short anneals with that potential then found no lower arrangement of the same atoms. The search may have missed a lower structure, and kept only abrupt ones, so any mixing or further reaction of the two crystals is left out. The structure wasn't compared with a measured one.", "definitions": "The segregation energy is that of the cell with F on the lowest site found at the interface, less that with it on the lowest found in one side's interior, both as an interstitial. It is negative where the dopant prefers the interface, which reaches from about 2.8 Å under the boundary to 4.6 Å over it. The boundary is the height at which 4H-SiC, below, meets Mo. The energies in sites count from that lowest site at the interface. Every cell is neutral and has one dopant, so in an interior too the dopants form a sheet. Its carriers can pass to the other side, 1 to 2 nm away, so that reference isn't a bulk crystal's at a set Fermi level. The shift is the doped cell's barrier for electrons less the clean cell's, from the electrostatic potential at the deep atoms of each side, so that it includes any band bending in the first 1 to 2 nm. The barrier for holes changes by as much the other way. A barrier lies between the Fermi level and a band edge of bulk 4H-SiC, and is negative where the Fermi level is in that band. F was also tried in place of Mo, with DFT only where the potential put that near the lowest. Sites that replace different atoms are compared at the chemical potentials that the crystals SiC and Mo set. It wasn't tried in place of C or Si, where it may lie lower.", "warnings": ["Inside 4H-SiC the dopant trades some charge with Mo, which lowers that reference by an amount that depends on its depth and density.", "Some of these results are doubtful; see the notes after them."], "dopant_density_in_1e14_per_cm2": 1.22, "segregation_energy_eV": {"from the interior of 4H-SiC": {"r2SCAN": -4.32, "HSE06": -4.66}, "from the interior of Mo": {"r2SCAN": -4.23, "HSE06": -4.84}}, "electron_barrier_shift_eV": {"r2SCAN": -0.11, "HSE06": -0.15}, "lowest_site_at_the_interface": {"relaxed_in": "r2SCAN", "place": "the interface", "sort": "as an interstitial", "height_over_the_boundary_A": -2.4, "neighbours": "1 Si at 1.62 Å", "largest_move_of_another_atom_A": 1.8}, "partition_energy_eV": {"inside Mo less inside 4H-SiC": {"r2SCAN": -0.09, "HSE06": 0.17}}, "barriers_eV": {"r2SCAN": {"clean": {"for electrons": 1.65, "for holes": 0.95}, "doped": {"for electrons": 1.54, "for holes": 1.06}}, "HSE06": {"clean": {"for electrons": 1.95, "for holes": 1.19}, "doped": {"for electrons": 1.8, "for holes": 1.34}}}, "at_a_lower_density_in_r2SCAN": {"dopant_density_in_1e14_per_cm2": 0.61, "segregation_energy_eV": {"from the interior of 4H-SiC": -3.89, "from the interior of Mo": -4.17}, "electron_barrier_shift_eV": -0.05, "neighbours_at_the_interface": "1 Si at 1.62 Å"}, "sites": [{"relaxed_in": "r2SCAN", "place": "the interior of 4H-SiC", "sort": "as an interstitial", "height_over_the_boundary_A": -10.7, "neighbours": "3 Si at 1.86 to 1.87 Å", "counts_as_the_interface": false, "energy_eV": {"r2SCAN": 4.32, "HSE06": 4.66}, "raises_the_upper_ends_levels_against_the_lowers_by_eV": {"r2SCAN": -1.33}}, {"relaxed_in": "r2SCAN", "place": "the interface", "sort": "as an interstitial", "height_over_the_boundary_A": -2.4, "neighbours": "1 Si at 1.62 Å", "largest_move_of_another_atom_A": 1.8, "counts_as_the_interface": true, "energy_eV": {"r2SCAN": 0.1, "HSE06": 0.14}, "electron_barrier_shift_eV": {"r2SCAN": -0.14, "HSE06": -0.19}}, {"relaxed_in": "r2SCAN", "place": "the interface", "sort": "as an interstitial", "height_over_the_boundary_A": -2.4, "neighbours": "1 Si at 1.62 Å", "largest_move_of_another_atom_A": 1.8, "counts_as_the_interface": true, "energy_eV": {"r2SCAN": 0.0, "HSE06": 0.0}, "electron_barrier_shift_eV": {"r2SCAN": -0.11, "HSE06": -0.15}}, {"relaxed_in": "r2SCAN", "place": "the interface", "sort": "as an interstitial", "height_over_the_boundary_A": -2.4, "neighbours": "1 Si at 1.62 Å", "largest_move_of_another_atom_A": 1.9, "counts_as_the_interface": true, "energy_eV": {"r2SCAN": 0.13}, "electron_barrier_shift_eV": {"r2SCAN": -0.12}}, {"relaxed_in": "r2SCAN", "place": "the interface", "sort": "as an interstitial", "height_over_the_boundary_A": 0.0, "neighbours": "1 Si at 1.70 Å and 3 Mo at 2.10 to 2.30 Å", "counts_as_the_interface": true, "energy_eV": {"r2SCAN": 0.53}, "electron_barrier_shift_eV": {"r2SCAN": -0.05}}, {"relaxed_in": "r2SCAN", "place": "the interior of Mo", "sort": "as an interstitial", "height_over_the_boundary_A": 6.8, "neighbours": "4 Mo at 2.02 to 2.04 Å", "counts_as_the_interface": false, "energy_eV": {"r2SCAN": 4.26}}, {"relaxed_in": "r2SCAN", "place": "the interior of Mo", "sort": "as an interstitial", "height_over_the_boundary_A": 7.2, "neighbours": "4 Mo at 2.01 to 2.06 Å", "counts_as_the_interface": false, "energy_eV": {"r2SCAN": 4.23, "HSE06": 4.84}}, {"relaxed_in": "r2SCAN", "place": "the interior of Mo", "sort": "in place of Mo", "height_over_the_boundary_A": 7.2, "neighbours": "5 Mo at 2.17 to 2.37 Å", "replaces_atom": 247, "moved_off_that_site_A": 1.1, "counts_as_the_interface": false, "energy_eV": {"r2SCAN": 3.78}}, {"relaxed_in": "r2SCAN", "place": "the interior of Mo", "sort": "in place of Mo", "height_over_the_boundary_A": 7.9, "neighbours": "5 Mo at 2.19 to 2.41 Å", "replaces_atom": 247, "moved_off_that_site_A": 1.0, "counts_as_the_interface": false, "energy_eV": {"r2SCAN": 3.88}}], "change_in_an_electrons_potential_energy": {"about": "In r²SCAN, with the dopant on that lowest site: the median over the other atoms in slices of 4 Å, against the deep atoms of 4H-SiC.", "height_over_the_boundary_A": [-25, -22, -18, -14, -10, -6, -2, 2, 7, 10, 14], "eV": [0.0, 0.0, 0.0, 0.0, -0.01, 0.0, 0.02, 0.09, 0.11, 0.11, 0.11]}, "structures": {"about": "Cartesian positions in Å, both relaxed in r²SCAN. The doped one has the lowest site at the interface, and began from PET-MAD's relaxed structure. Atoms count from 1.", "cell": [[-1.5388, 7.9959, 0.0], [-9.2329, -5.3306, 0.0], [0.0, 0.0, 53.2807]], "boundary_z": 32.09, "held_atoms": [1, 2, 9, 10, 17, 18, 25, 26, 33, 34, 41, 42, 49, 50, 57, 58, 65, 66, 73, 74, 81, 82, 83, 84, 85, 86, 87, 88, 89, 90, 249, 250, 253, 254, 257, 258, 261, 262, 265, 266, 269, 270, 273, 274, 277, 278, 281, 282, 285, 286, 289, 290, 293, 294], "clean": ["C -7.697 -2.661 7.580", "Si -9.236 -3.549 8.171", "C -9.239 -3.551 10.056", "Si -1.546 0.891 10.691", "C -1.549 0.890 12.583", "Si -9.243 -3.553 13.210", "C -9.246 -3.554 15.096", "Si -7.708 -2.666 15.730", "C -9.236 0.004 7.580", "Si -1.542 4.447 8.171", "C -1.545 4.445 10.056", "Si -3.084 3.556 10.691", "C -3.088 3.555 12.583", "Si -1.549 4.443 13.210", "C -1.552 4.442 15.096", "Si -9.247 0.000 15.730", "C -4.619 -2.661 7.580", "Si -6.158 -3.549 8.171", "C -6.161 -3.551 10.056", "Si -7.701 -4.439 10.691", "C -7.704 -4.441 12.583", "Si -6.166 -3.553 13.210", "C -6.169 -3.554 15.096", "Si -4.630 -2.666 15.730", "C -6.158 0.004 7.580", "Si -7.697 -0.884 8.171", "C -7.700 -0.885 10.056", "Si -9.240 -1.774 10.691", "C -9.243 -1.775 12.583", "Si -7.704 -0.887 13.210", "C -7.707 -0.889 15.096", "Si -6.169 0.000 15.730", "C -7.697 2.670 7.580", "Si -9.236 1.781 8.171", "C -9.239 1.780 10.056", "Si -1.546 6.222 10.691", "C -1.549 6.220 12.583", "Si -9.243 1.778 13.210", "C -9.246 1.777 15.096", "Si -7.708 2.665 15.730", "C -3.081 0.004 7.580", "Si -4.619 -0.884 8.171", "C -4.623 -0.885 10.056", "Si -6.162 -1.774 10.691", "C -6.165 -1.775 12.583", "Si -4.627 -0.887 13.210", "C -4.630 -0.889 15.096", "Si -3.092 0.000 15.730", "C -4.619 2.670 7.580", "Si -6.158 1.781 8.171", "C -6.161 1.780 10.056", "Si -7.701 0.891 10.691", "C -7.704 0.890 12.583", "Si -6.166 1.778 13.210", "C -6.169 1.777 15.096", "Si -4.630 2.665 15.730", "C -0.003 0.004 7.580", "Si -1.542 -0.884 8.171", "C -1.545 -0.885 10.056", "Si -3.084 -1.774 10.691", "C -3.087 -1.775 12.583", "Si -1.549 -0.887 13.210", "C -1.552 -0.889 15.096", "Si -0.014 0.000 15.730", "C -1.542 2.670 7.580", "Si -3.081 1.781 8.171", "C -3.084 1.780 10.056", "Si -4.623 0.891 10.691", "C -4.626 0.890 12.583", "Si -3.088 1.778 13.210", "C -3.091 1.777 15.096", "Si -1.553 2.665 15.730", "C -3.081 5.335 7.580", "Si -4.619 4.447 8.171", "C -4.623 4.445 10.056", "Si -6.162 3.556 10.691", "C -6.165 3.555 12.583", "Si -4.627 4.443 13.210", "C -4.630 4.442 15.096", "Si -3.092 5.330 15.730", "H -7.697 -2.661 6.480", "H -9.236 0.004 6.480", "H -4.619 -2.661 6.481", "H -6.158 0.004 6.480", "H -7.697 2.670 6.480", "H -3.080 0.004 6.480", "H -4.619 2.670 6.480", "H -0.003 0.004 6.480", "H -1.542 2.670 6.480", "H -3.080 5.335 6.480", "C -7.711 -2.667 17.622", "Si -9.251 -3.556 18.250", "C -9.254 -3.557 20.135", "Si -1.561 0.885 20.770", "C -9.250 -0.002 17.622", "Si -1.556 4.440 18.249", "C -1.559 4.439 20.135", "Si -3.099 3.550 20.769", "C -4.634 -2.667 17.622", "Si -6.173 -3.556 18.250", "C -6.176 -3.557 20.135", "Si -7.716 -4.446 20.770", "C -6.172 -0.002 17.622", "Si -7.712 -0.890 18.249", "C -7.715 -0.892 20.135", "Si -9.254 -1.780 20.770", "C -7.711 2.664 17.622", "Si -9.250 1.775 18.249", "C -9.253 1.774 20.134", "Si -1.559 6.216 20.769", "C -3.095 -0.002 17.622", "Si -4.634 -0.890 18.250", "C -4.637 -0.892 20.135", "Si -6.177 -1.781 20.770", "C -4.633 2.664 17.622", "Si -6.173 1.775 18.249", "C -6.176 1.774 20.135", "Si -7.715 0.885 20.769", "C -0.017 -0.002 17.622", "Si -1.556 -0.890 18.250", "C -1.560 -0.892 20.135", "Si -3.099 -1.781 20.770", "C -1.556 2.664 17.622", "Si -3.095 1.775 18.249", "C -3.098 1.774 20.135", "Si -4.638 0.885 20.770", "C -3.095 5.329 17.622", "Si -4.634 4.440 18.249", "C -4.637 4.439 20.134", "Si -6.176 3.550 20.769", "C -1.564 0.883 22.662", "Si -9.259 -3.559 23.288", "C -9.263 -3.559 25.172", "Si -7.720 -2.673 25.801", "C -7.721 -2.675 27.681", "Si -9.258 -3.560 28.313", "C -9.263 -3.564 30.181", "Si -1.560 0.883 30.873", "C -3.102 3.549 22.661", "Si -1.564 4.438 23.287", "C -1.567 4.437 25.172", "Si -9.267 -0.008 25.813", "C -9.273 -0.010 27.709", "Si -1.568 4.435 28.364", "C -1.568 4.438 30.320", "Si -3.141 3.512 30.870", "C -7.719 -4.448 22.661", "Si -7.719 4.435 23.288", "C -7.721 4.431 25.172", "Si -4.647 -2.672 25.806", "C -4.652 -2.674 27.693", "Si -6.192 -3.564 28.325", "C -6.198 -3.562 30.205", "Si -7.749 -4.442 30.877", "C -9.257 -1.781 22.662", "Si -7.719 -0.892 23.290", "C -7.722 -0.892 25.177", "Si -6.182 0.001 25.811", "C -6.183 0.004 27.707", "Si -7.721 -0.900 28.309", "C -7.716 -0.901 30.167", "Si -9.213 -1.796 30.863", "C -1.562 6.214 22.660", "Si -9.257 1.772 23.290", "C -9.260 1.770 25.178", "Si -7.719 2.654 25.816", "C -7.722 2.649 27.718", "Si -9.276 1.768 28.329", "C -9.276 1.772 30.210", "Si -1.589 6.253 30.908", "C -6.181 -1.783 22.662", "Si -4.643 -0.894 23.288", "C -4.647 -0.894 25.172", "Si -3.104 -0.008 25.801", "C -3.105 -0.010 27.681", "Si -4.642 -0.894 28.313", "C -4.647 -0.899 30.181", "Si -6.177 -1.783 30.873", "C -7.718 0.884 22.661", "Si -6.180 1.773 23.287", "C -6.184 1.772 25.172", "Si -4.651 2.657 25.813", "C -4.656 2.655 27.709", "Si -6.185 1.770 28.364", "C -6.185 1.772 30.320", "Si -7.757 0.847 30.870", "C -3.103 -1.782 22.661", "Si -3.102 7.100 23.288", "C -3.105 7.096 25.172", "Si -0.030 -0.007 25.806", "C -0.036 -0.009 27.693", "Si -1.575 -0.899 28.325", "C -1.582 -0.897 30.205", "Si -3.133 -1.777 30.877", "C -4.641 0.884 22.662", "Si -3.103 1.773 23.290", "C -3.106 1.774 25.177", "Si -1.566 2.666 25.811", "C -1.567 2.669 27.707", "Si -3.105 1.765 28.309", "C -3.099 1.764 30.167", "Si -4.596 0.870 30.863", "C -6.178 3.549 22.660", "Si -4.640 4.437 23.290", "C -4.643 4.435 25.178", "Si -3.103 5.319 25.816", "C -3.106 5.314 27.718", "Si -4.659 4.434 28.329", "C -4.659 4.437 30.210", "Si -6.206 3.588 30.908", "Mo -1.473 4.428 33.018", "Mo -1.602 2.906 35.530", "Mo -1.743 1.329 37.760", "Mo -3.778 3.109 33.326", "Mo -3.942 1.534 35.500", "Mo -4.042 -0.011 37.757", "Mo -1.742 1.329 33.383", "Mo -1.859 -0.240 35.517", "Mo -3.527 6.211 37.760", "Mo -10.429 2.262 33.282", "Mo -1.353 5.985 35.481", "Mo -1.485 4.436 37.748", "Mo -6.089 1.762 33.018", "Mo -6.219 0.240 35.530", "Mo -6.360 -1.336 37.760", "Mo -4.055 0.002 33.299", "Mo -4.163 -1.574 35.537", "Mo -5.831 4.874 37.748", "Mo -3.521 6.271 33.286", "Mo -3.633 4.669 35.456", "Mo -3.793 3.099 37.756", "Mo -8.395 0.443 33.326", "Mo -8.558 -1.131 35.500", "Mo -8.658 -2.676 37.757", "Mo -6.358 -1.336 33.383", "Mo -6.475 -2.906 35.517", "Mo -8.143 3.546 37.760", "Mo -5.970 3.320 35.481", "Mo -6.101 1.771 37.748", "Mo -8.672 -2.663 33.299", "Mo -8.780 -4.239 35.537", "Mo -10.447 2.209 37.748", "Mo -8.138 3.605 33.286", "Mo -8.249 2.004 35.456", "Mo -8.410 0.434 37.756", "Mo -5.813 4.927 33.282", "Mo -1.866 -0.235 40.011", "Mo -3.538 6.211 42.269", "Mo -3.669 4.653 44.526", "Mo -3.797 3.098 46.781", "Mo -4.178 -1.560 40.018", "Mo -5.845 4.876 42.271", "Mo -5.977 3.320 44.526", "Mo -6.105 1.765 46.781", "Mo -3.663 4.655 40.007", "Mo -3.794 3.100 42.270", "Mo -3.925 1.543 44.526", "Mo -4.054 -0.012 46.781", "Mo -1.611 2.878 40.013", "Mo -1.744 1.324 42.272", "Mo -1.874 -0.234 44.526", "Mo -3.541 6.207 46.781", "Mo -6.482 -2.900 40.011", "Mo -8.154 3.546 42.269", "Mo -8.285 1.987 44.526", "Mo -8.414 0.432 46.781", "Mo -5.971 3.323 40.016", "Mo -6.103 1.769 42.268", "Mo -6.234 0.210 44.526", "Mo -6.362 -1.344 46.781", "Mo -3.922 1.549 40.010", "Mo -4.051 -0.012 42.269", "Mo -4.182 -1.566 44.526", "Mo -5.849 4.875 46.781", "Mo -8.795 -4.226 40.018", "Mo -10.461 2.210 42.271", "Mo -1.361 5.985 44.526", "Mo -1.489 4.431 46.781", "Mo -8.280 1.990 40.007", "Mo -8.410 0.434 42.270", "Mo -8.542 -1.122 44.526", "Mo -8.670 -2.677 46.781", "Mo -6.227 0.213 40.013", "Mo -6.360 -1.341 42.272", "Mo -6.490 -2.899 44.526", "Mo -8.157 3.542 46.781", "Mo -1.354 5.988 40.016", "Mo -1.487 4.435 42.268", "Mo -1.617 2.876 44.526", "Mo -1.745 1.321 46.781", "Mo -8.539 -1.116 40.010", "Mo -8.667 -2.677 42.269", "Mo -8.798 -4.232 44.526", "Mo -10.465 2.209 46.781"], "doped": ["C -7.697 -2.661 7.466", "Si -9.236 -3.549 8.056", "C -9.246 -3.551 9.941", "Si -1.554 0.891 10.576", "C -1.564 0.890 12.468", "Si -9.259 -3.552 13.096", "C -9.269 -3.553 14.981", "Si -7.732 -2.665 15.616", "C -9.236 0.004 7.466", "Si -1.542 4.447 8.056", "C -1.552 4.445 9.941", "Si -3.093 3.557 10.576", "C -3.102 3.555 12.468", "Si -1.565 4.443 13.096", "C -1.575 4.443 14.981", "Si -9.271 0.000 15.616", "C -4.619 -2.661 7.466", "Si -6.158 -3.549 8.056", "C -6.169 -3.551 9.941", "Si -7.709 -4.439 10.576", "C -7.719 -4.441 12.468", "Si -6.182 -3.552 13.096", "C -6.191 -3.554 14.981", "Si -4.654 -2.665 15.616", "C -6.158 0.004 7.466", "Si -7.697 -0.884 8.056", "C -7.707 -0.885 9.941", "Si -9.248 -1.774 10.576", "C -9.258 -1.775 12.468", "Si -7.721 -0.887 13.096", "C -7.730 -0.888 14.981", "Si -6.193 0.000 15.616", "C -7.697 2.670 7.466", "Si -9.236 1.781 8.056", "C -9.246 1.780 9.941", "Si -1.554 6.222 10.577", "C -1.564 6.220 12.468", "Si -9.259 1.778 13.096", "C -9.269 1.777 14.981", "Si -7.732 2.665 15.615", "C -3.081 0.005 7.466", "Si -4.619 -0.884 8.056", "C -4.630 -0.885 9.941", "Si -6.170 -1.774 10.576", "C -6.180 -1.775 12.468", "Si -4.643 -0.887 13.096", "C -4.652 -0.888 14.981", "Si -3.116 0.000 15.616", "C -4.619 2.670 7.466", "Si -6.158 1.781 8.056", "C -6.169 1.780 9.941", "Si -7.709 0.891 10.576", "C -7.719 0.890 12.468", "Si -6.182 1.778 13.096", "C -6.191 1.777 14.981", "Si -4.654 2.665 15.615", "C -0.003 0.004 7.466", "Si -1.542 -0.884 8.056", "C -1.552 -0.885 9.941", "Si -3.093 -1.774 10.577", "C -3.103 -1.775 12.468", "Si -1.565 -0.887 13.096", "C -1.575 -0.888 14.981", "Si -0.038 0.000 15.616", "C -1.542 2.670 7.466", "Si -3.081 1.781 8.056", "C -3.091 1.780 9.941", "Si -4.632 0.891 10.577", "C -4.641 0.890 12.468", "Si -3.104 1.778 13.096", "C -3.114 1.777 14.981", "Si -1.577 2.666 15.616", "C -3.081 5.335 7.466", "Si -4.619 4.447 8.056", "C -4.630 4.445 9.941", "Si -6.170 3.557 10.576", "C -6.180 3.555 12.468", "Si -4.643 4.443 13.096", "C -4.653 4.442 14.981", "Si -3.116 5.331 15.616", "H -7.697 -2.661 6.366", "H -9.236 0.004 6.366", "H -4.619 -2.661 6.366", "H -6.158 0.004 6.366", "H -7.697 2.670 6.366", "H -3.080 0.004 6.366", "H -4.619 2.670 6.366", "H -0.003 0.004 6.366", "H -1.542 2.670 6.366", "H -3.080 5.335 6.366", "C -7.742 -2.666 17.508", "Si -9.283 -3.555 18.135", "C -9.293 -3.555 20.021", "Si -1.602 0.885 20.655", "C -9.281 -0.001 17.507", "Si -1.589 4.441 18.135", "C -1.599 4.441 20.020", "Si -3.140 3.552 20.656", "C -4.664 -2.666 17.507", "Si -6.205 -3.555 18.135", "C -6.214 -3.556 20.021", "Si -7.755 -4.444 20.654", "C -6.203 -0.001 17.507", "Si -7.744 -0.889 18.135", "C -7.754 -0.890 20.020", "Si -9.295 -1.778 20.655", "C -7.742 2.665 17.507", "Si -9.282 1.776 18.134", "C -9.292 1.776 20.019", "Si -1.600 6.218 20.653", "C -3.126 -0.001 17.507", "Si -4.666 -0.890 18.135", "C -4.676 -0.891 20.021", "Si -6.217 -1.779 20.656", "C -4.664 2.664 17.507", "Si -6.204 1.776 18.134", "C -6.214 1.775 20.019", "Si -7.755 0.888 20.653", "C -0.049 -0.001 17.507", "Si -1.589 -0.890 18.135", "C -1.600 -0.891 20.020", "Si -3.140 -1.781 20.657", "C -1.587 2.665 17.507", "Si -3.127 1.776 18.135", "C -3.138 1.775 20.021", "Si -4.679 0.885 20.656", "C -3.126 5.330 17.507", "Si -4.666 4.441 18.135", "C -4.676 4.440 20.020", "Si -6.214 3.551 20.655", "C -1.614 0.883 22.547", "Si -9.309 -3.557 23.168", "C -9.320 -3.556 25.055", "Si -7.761 -2.659 25.652", "C -7.776 -2.656 27.520", "Si -9.329 -3.530 27.963", "C -9.482 -4.222 31.858", "Si -1.920 0.660 31.013", "C -3.150 3.551 22.548", "Si -1.614 4.445 23.170", "C -1.625 4.449 25.053", "Si -9.324 -0.001 25.703", "C -9.339 0.008 27.599", "Si -1.617 4.438 28.275", "C -1.606 4.431 30.211", "Si -3.166 3.503 30.835", "C -7.765 -4.445 22.545", "Si -7.762 4.435 23.170", "C -7.769 4.431 25.051", "Si -4.701 -2.674 25.709", "C -4.720 -2.684 27.602", "Si -6.277 -3.564 28.232", "C -6.348 -3.557 30.108", "Si -7.709 -4.559 31.071", "C -9.306 -1.777 22.546", "Si -7.767 -0.885 23.170", "C -7.777 -0.879 25.053", "Si -6.237 0.003 25.704", "C -6.247 0.002 27.597", "Si -7.797 -0.887 28.193", "C -7.759 -0.872 30.037", "Si -9.190 -1.330 31.111", "C -1.610 6.220 22.544", "Si -9.304 1.775 23.173", "C -9.314 1.772 25.060", "Si -7.778 2.658 25.710", "C -7.790 2.654 27.612", "Si -9.337 1.786 28.252", "C -9.364 1.788 30.139", "Si -1.673 6.240 30.857", "C -6.228 -1.781 22.547", "Si -4.691 -0.894 23.180", "C -4.701 -0.895 25.066", "Si -3.162 -0.007 25.697", "C -3.170 -0.012 27.581", "Si -4.711 -0.902 28.221", "C -4.721 -0.914 30.087", "Si -6.270 -1.783 30.778", "C -7.765 0.890 22.543", "Si -6.228 1.775 23.178", "C -6.239 1.776 25.066", "Si -4.706 2.659 25.713", "C -4.709 2.650 27.613", "Si -6.249 1.771 28.261", "C -6.257 1.782 30.191", "Si -7.806 0.872 30.798", "C -3.151 -1.783 22.550", "Si -3.153 7.100 23.176", "C -3.164 7.095 25.062", "Si -0.088 -0.018 25.678", "C -0.102 -0.004 27.575", "Si -1.646 -0.895 28.234", "C -1.671 -0.940 30.114", "Si -3.223 -1.826 30.799", "C -4.691 0.883 22.547", "Si -3.156 1.773 23.173", "C -3.169 1.771 25.056", "Si -1.643 2.679 25.666", "C -1.651 2.684 27.549", "Si -3.159 1.758 28.220", "C -3.141 1.752 30.088", "Si -4.693 0.860 30.784", "C -6.222 3.550 22.546", "Si -4.688 4.438 23.184", "C -4.697 4.436 25.075", "Si -3.162 5.321 25.720", "C -3.167 5.316 27.630", "Si -4.723 4.424 28.254", "C -4.735 4.398 30.146", "Si -6.327 3.575 30.841", "Mo -1.495 4.472 33.203", "Mo -1.562 2.901 35.523", "Mo -1.715 1.333 37.754", "Mo -3.768 3.132 33.320", "Mo -3.920 1.542 35.505", "Mo -4.023 -0.007 37.746", "Mo -1.722 1.377 33.410", "Mo -1.826 -0.242 35.506", "Mo -3.508 6.214 37.758", "Mo -10.386 2.232 33.286", "Mo -1.315 5.975 35.482", "Mo -1.470 4.444 37.752", "Mo -6.030 1.715 33.076", "Mo -6.184 0.244 35.484", "Mo -6.329 -1.338 37.755", "Mo -3.990 0.032 33.206", "Mo -4.135 -1.560 35.505", "Mo -5.817 4.880 37.745", "Mo -3.508 6.280 33.239", "Mo -3.631 4.674 35.472", "Mo -3.769 3.102 37.758", "Mo -8.353 0.367 33.275", "Mo -8.497 -1.121 35.511", "Mo -8.633 -2.667 37.756", "Mo -6.303 -1.394 33.303", "Mo -6.455 -2.884 35.496", "Mo -8.120 3.546 37.753", "Mo -5.931 3.326 35.501", "Mo -6.078 1.772 37.753", "Mo -8.628 -2.734 33.184", "Mo -8.736 -4.225 35.520", "Mo -10.431 2.215 37.749", "Mo -7.994 3.503 33.296", "Mo -8.224 1.996 35.478", "Mo -8.380 0.435 37.745", "Mo -5.780 4.907 33.236", "Mo -1.857 -0.231 40.012", "Mo -3.529 6.209 42.268", "Mo -3.669 4.653 44.526", "Mo -3.797 3.098 46.781", "Mo -4.163 -1.560 40.019", "Mo -5.839 4.878 42.270", "Mo -5.977 3.320 44.526", "Mo -6.105 1.765 46.781", "Mo -3.652 4.659 40.010", "Mo -3.786 3.100 42.270", "Mo -3.925 1.543 44.526", "Mo -4.054 -0.012 46.781", "Mo -1.596 2.880 40.016", "Mo -1.735 1.324 42.270", "Mo -1.874 -0.234 44.526", "Mo -3.541 6.207 46.781", "Mo -6.467 -2.895 40.009", "Mo -8.147 3.542 42.269", "Mo -8.285 1.987 44.526", "Mo -8.414 0.433 46.781", "Mo -5.955 3.324 40.017", "Mo -6.097 1.769 42.269", "Mo -6.234 0.210 44.526", "Mo -6.362 -1.344 46.781", "Mo -3.908 1.548 40.013", "Mo -4.043 -0.011 42.268", "Mo -4.182 -1.566 44.526", "Mo -5.849 4.875 46.781", "Mo -8.779 -4.228 40.016", "Mo -10.455 2.210 42.270", "Mo -1.361 5.985 44.526", "Mo -1.489 4.431 46.781", "Mo -8.264 1.993 40.010", "Mo -8.401 0.434 42.270", "Mo -8.542 -1.122 44.526", "Mo -8.670 -2.677 46.781", "Mo -6.212 0.213 40.008", "Mo -6.353 -1.341 42.269", "Mo -6.490 -2.899 44.526", "Mo -8.157 3.542 46.781", "Mo -1.338 5.987 40.013", "Mo -1.479 4.435 42.268", "Mo -1.617 2.876 44.526", "Mo -1.745 1.321 46.781", "Mo -8.523 -1.118 40.009", "Mo -8.660 -2.676 42.268", "Mo -8.798 -4.232 44.526", "Mo -10.465 2.209 46.781", "F -9.328 -3.394 29.576"]}, "notes_on_the_results": {"warnings": ["In r²SCAN the fit leaves Mo under a mean pressure of 4.3 GPa, which can move a misfitting dopant's energy there by tenths of an eV from a relaxed film's.", "The clean cell has a built-in field, so its band edges are followed to the boundary, and in r²SCAN its barriers change by 0.02 eV for each Å by which that is placed differently.", "In r²SCAN the segregation energy from 4H-SiC changes by +0.43 eV at the lower density, so the main value isn't a lone dopant's.", "Inside Mo, r²SCAN puts F 0.45 eV lower in place of Mo, so the main value from there isn't counted from its lowest site."]}, "run_times": ["r²SCAN relaxation in our DFT code, 51 runs (294 to 295 atoms): 378 to 1,878 s each on 16 vCPUs (AMD EPYC).", "search of the dopant's sites with the learned potential PET-MAD (294 atoms): 1,754 s on 16 vCPUs (AMD EPYC).", "r²SCAN single point in our DFT code, 11 runs (1 to 295 atoms): 9 to 528 s each on 16 vCPUs (AMD EPYC).", "r²SCAN relaxation in our DFT code, 5 runs (295 atoms): 707 to 3,908 s each on 32 vCPUs (AMD EPYC).", "r²SCAN single point in our DFT code, 14 runs (294 to 589 atoms): 651 to 1,247 s each on 32 vCPUs (AMD EPYC).", "HSE06 single point in our DFT code, 6 runs (294 to 295 atoms): 423 to 643 s each on 60 vCPUs (Intel Xeon).", "HSE06 single point in our DFT code, 4 runs (294 to 295 atoms): 381 to 528 s each on 32 vCPUs (AMD EPYC, Intel Xeon).", "run in our DFT code that needed a larger machine (295 atoms): 491 s on 60 vCPUs (Intel Xeon).", "run in our DFT code that needed a larger machine, 2 runs (295 to 588 atoms): 214 to 570 s each on 32 vCPUs (AMD EPYC).", "r²SCAN relaxation in our DFT code, 5 runs (588 to 589 atoms): 310 to 1,045 s each on 60 vCPUs (AMD EPYC, Intel Xeon).", "r²SCAN single point in our DFT code (588 atoms): 215 s on 60 vCPUs (Intel Xeon).", "r²SCAN band edges of a bulk crystal in our DFT code, 2 runs (8 atoms): 7 s each on 16 vCPUs (AMD EPYC).", "HSE06 band edges of a bulk crystal in our DFT code (8 atoms): 13 s on 16 vCPUs (AMD EPYC)."]}